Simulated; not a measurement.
{"formula": "Mg3CdTe4", "space_group": "P-43m", "property": "thermal expansion", "method": {"name": "the quasi-harmonic approximation to first order (Grüneisen's relation), by finite displacements in r²SCAN+rVV10", "program": "The DFT code for the forces and stresses, with our own scripts for the phonons and their sums", "known_error": "In our test of r²SCAN on 31 insulators without moments, mostly simple and all bonded in three dimensions, the mean coefficient near 300 K was typically 9% from the measured one, and nine in ten were within 20%."}, "notes": ["The phonons are frozen waves at 6 special wavevectors, in supercells of up to 32 atoms, with the crystal pulled and pushed by up to 0.8%.", "The modes and the stiffness are kept as at 0 K, so above 300 K a real crystal's coefficient usually rises further than these do.", "The full quasi-harmonic approximation, which lets the crystal soften as it swells and here, as a simplification, takes each frequency as a straight line in the strain, tends to overshoot in insulators.", "In our test, a finer set of wavevectors typically moved the Grüneisen parameter of a group of modes by under 0.1, but by up to 0.4, and its mean frequency by up to 6%.", "The listed modes are at the volume of 0 K, and their Grüneisen parameters are for pressure from all sides. A single mode's is less sure than a group's, above all at a low frequency.", "Left out are defects, melting and other changes of phase, and any anharmonicity beyond the modes' shift with strain.", "A mean coefficient is over the directions, and at one temperature unless a range is named. The bulk moduli are Reuss's bound. Those at 0 and 300 K are the static lattice's at those temperatures' volumes, so they have only the softening that comes from swelling. The modes are grouped by frequency, and their Grüneisen parameters are weighted by heat capacity. Those, the thermal pressures and any compliances are at the volume of 0 K with zero-point motion, and the mean coefficient is the thermal pressure over three times the modulus there.", "Wavevectors q are in the reciprocal axes of the conventional cell.", "The values leave out spin–orbit coupling.", "The remaining notes are on the crystal's structure and ground state.", "The gap in r²SCAN+rVV10 is typically 20 to 30% too narrow, by our tests.", "With spin–orbit coupling a gap in r²SCAN+rVV10 is usually too narrow, so it needn't be nearer the real one than the gap without."], "structure": {"cell": {"a": 6.458}, "sites": [["Mg", "3c", 0, 0.5, 0.5], ["Cd", "1a", 0, 0, 0], ["Te", "4e", 0.253, 0.253, 0.253]], "relaxed_in": "r²SCAN+rVV10", "starting_structure": "an ordered model of a disordered alloy, made by putting other elements into a structure from the Materials Project or the Crystallography Open Database and relaxing it with the learned potential PET-OMat"}, "values": {"mean_linear_expansion_at_300_K_1e-6_per_K": 4.8, "mean_linear_expansion_by_temperature_1e-6_per_K": {"100 K": 1.0, "200 K": 4.0, "300 K": 4.8, "400 K": 5.2, "500 K": 5.3, "700 K": 5.5, "1000 K": 5.5, "1300 K": 5.6}, "mean_linear_expansion_from_300_to_1000_K_1e-6_per_K": 5.4, "fully_quasi_harmonic_expansion_at_300_K_1e-6_per_K": 5.0, "mean_gruneisen_parameter_at_300_K": 0.49, "mean_frequency_by_third_of_the_modes_cm-1": {"lowest": 49, "middle": 135, "highest": 251}, "gruneisen_parameter_by_third_of_the_modes": {"lowest": -1.2, "middle": 1.3, "highest": 1.6}, "part_of_mean_expansion_by_third_of_the_modes_1e-6_per_K": {"lowest": -4.3, "middle": 4.4, "highest": 4.8}, "thermal_pressure_at_300_K_MPa_per_K": 0.57, "zero_point_swelling_percent_of_volume": 0.39, "volume_at_300_K_Å3_per_atom": 33.86, "density_at_300_K_g_per_cm3": 4.26, "static_bulk_modulus_GPa": 40, "bulk_modulus_at_0_K_GPa": 39, "bulk_modulus_at_300_K_GPa": 39, "heat_capacity_at_constant_pressure_at_300_K_J_per_K_mol_atoms": 23.7, "specific_heat_at_300_K_J_per_g_K": 0.273, "calculated_wavevectors": [{"at": "q = (1/4, 0, 0)", "percent_of_zone": 6.2, "modes_as_cm-1_and_gruneisen_parameter": [[25, -0.7], [25, -0.7], [41, 0.6], [47, -2.1], [47, -2.1], [52, -1.1], [62, -1.6], [62, -1.6], [63, -1.6], [113, 1.2], [120, 1.2], [121, 1.3], [139, 1.7], [139, 1.7], [150, 1.6], [232, 1.94], [233, 1.89], [233, 1.89], [241, 1.71], [241, 1.71], [263, 1.28], [263, 1.28], [264, 1.43], [286, 1.05]]}, {"at": "q = (1/4, 1/4, 0)", "percent_of_zone": 25.0, "modes_as_cm-1_and_gruneisen_parameter": [[23, -1.4], [35, -0.5], [46, -2.1], [48, -1.1], [53, -1.3], [57, -1.5], [63, -1.3], [65, 0.4], [73, -0.8], [111, 1.2], [112, 1.2], [119, 1.2], [138, 1.7], [140, 1.7], [150, 1.6], [233, 1.88], [234, 1.88], [235, 1.85], [241, 1.73], [242, 1.71], [259, 1.35], [261, 1.44], [263, 1.27], [279, 1.11]]}, {"at": "q = (1/2, 1/4, 0)", "percent_of_zone": 12.5, "modes_as_cm-1_and_gruneisen_parameter": [[38, -1.2], [40, -1.3], [46, -0.7], [50, -1.4], [54, -1.0], [56, -1.2], [68, -0.8], [75, -0.8], [88, 0.8], [93, 1.1], [112, 1.1], [115, 1.2], [138, 1.7], [139, 1.7], [151, 1.6], [233, 1.87], [238, 1.77], [238, 1.76], [240, 1.77], [241, 1.77], [254, 1.39], [255, 1.38], [261, 1.45], [277, 1.12]]}, {"at": "q = (1/4, 1/4, 1/4)", "percent_of_zone": 25.0, "modes_as_cm-1_and_gruneisen_parameter": [[28, -1.6], [28, -1.6], [44, -2.1], [44, -2.1], [51, -1.9], [54, -0.7], [69, -0.8], [69, -0.8], [83, 0.8], [111, 1.1], [111, 1.1], [114, 1.2], [140, 1.7], [140, 1.7], [149, 1.6], [234, 1.84], [236, 1.83], [236, 1.83], [242, 1.73], [242, 1.73], [259, 1.32], [259, 1.32], [260, 1.46], [276, 1.15]]}, {"at": "q = (1/2, 1/4, 1/4)", "percent_of_zone": 25.0, "modes_as_cm-1_and_gruneisen_parameter": [[35, -1.9], [41, -1.1], [42, -1.8], [44, -0.8], [49, -1.3], [51, -1.6], [60, -0.7], [68, -0.7], [98, 0.8], [102, 0.9], [112, 0.9], [115, 1.0], [139, 1.7], [140, 1.7], [149, 1.6], [235, 1.81], [238, 1.75], [239, 1.74], [242, 1.78], [242, 1.77], [255, 1.38], [256, 1.35], [260, 1.44], [274, 1.17]]}, {"at": "q = (1/2, 1/2, 1/4)", "percent_of_zone": 6.2, "modes_as_cm-1_and_gruneisen_parameter": [[35, -2.0], [35, -2.0], [41, -2.1], [43, -1.8], [43, -1.0], [53, -0.9], [53, -0.9], [54, -1.0], [109, 0.8], [110, 0.8], [110, 0.8], [115, 1.0], [140, 1.7], [140, 1.7], [147, 1.6], [237, 1.72], [238, 1.74], [238, 1.74], [243, 1.79], [243, 1.77], [257, 1.35], [257, 1.35], [257, 1.43], [273, 1.25]]}]}, "ground_state": {"method": "r²SCAN+rVV10", "program": "dft", "energy_above_hull_meV_per_atom": 2, "magnetic_order": "none"}, "notes_on_the_results": {"notes": ["The wavevectors were chosen by the learned potentials PET-OMAD and PET-MAD, which give 2.5 and 10.0 × 10⁻⁶/K for the mean coefficient, on structures that the potentials relaxed and DFT didn't. In our tests such a set typically missed a denser one's mean coefficient by 1%, and one time in ten by 4%.", "Modes with a negative Grüneisen parameter, which stiffen as the crystal swells, take 4.5 × 10⁻⁶/K from the mean coefficient, which is 48% of what the rest adds. They lie at 47 cm⁻¹ on average, with 71% of their kinetic energy on Te.", "In DFT the crystal has no imaginary mode at the wavevectors that were calculated for these numbers, near the volume that zero-point motion gives it. It is stable throughout the zone in the learned potentials PET-OMAD, PET-MAD and PET-OMat, on structures that the potentials relaxed and DFT didn't.", "A separate calculation of its harmonic spectrum, by frozen waves, found no imaginary mode at its own wavevectors."]}, "run_times": {"this_property": ["The learned potential PET-OMAD, relaxation, and quasi-harmonic phonons in supercells (8-atom unit cell): 44 s on 4 vCPUs (Intel Xeon).", "The learned potential PET-MAD, relaxation, and quasi-harmonic phonons in supercells (8-atom unit cell): 65 s on 4 vCPUs (Intel Xeon).", "The learned potential PET-OMat, relaxation, and quasi-harmonic phonons in supercells (8-atom unit cell): 46 s on 4 vCPUs (Intel Xeon).", "r²SCAN+rVV10 single point, 8 runs (8 atoms, 5×5×5 k-mesh): 9 to 13 s each on 4 vCPUs (AMD EPYC), summing to 88 s.", "r²SCAN+rVV10 single point, 70 runs (32 atoms): from 21 s (24 k-points) to 55 s (30 k-points) on 16 vCPUs (AMD EPYC), summing to 43 min.", "Together these used 12 vCPU-hours."]}}